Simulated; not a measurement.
{"formula": "Ba2Ag4Au3In", "space_group": "P-4m2", "property": "orbital make-up of the electronic states", "method": {"name": "r²SCAN, with Löwdin's projections of the states", "program": "our DFT code", "known_error": "In our tests on 61 crystals, our DFT code and VASP agreed within 0.05 eV on a centre and 1 point on a share nine times in ten, but another choice of orbitals often changes a share by 10 to 60% of itself, and typically moves a centre by 0.1 eV, or by 0.3 for an early metal's d and 0.7 for a metal's p."}, "notes": ["Our DFT code projects the states on free atoms' orbitals, made orthogonal by Löwdin's method, and our own script averages over energy, so counts and shares are approximate.", "A shell's centre is the mean energy of the middle 80% of its filled states, over all its element's atoms, and its marks are the means around their 10% and 90% points. Its count includes its share of the bonds, so a formally empty shell has one too.", "Energies are from the Fermi level, and states are counted down to −12 eV, or −17 for Ba 5p, In 5s and In 5p. A shell may have gaps between its marks, so its centre is a mean and needn't be a level. Weight in a distant band can pull a mark far out, and the centre too.", "Densities of states are of both spins, and are converged to about 5%, except beside narrow peaks and in dips. Those at the Fermi level are averaged over about 0.1 eV, so beside a steep edge they take in its tail.", "The empty d shell of Ba is projected on for the shares, and not for the counts.", "The d shell of Ba is wide enough to take in part of the neighbours' states, so its weight at the Fermi level can be too high.", "These states are calculated without spin–orbit coupling, which would split Au 5d, Ba 5p and In 5p."], "caution": "Some of these results are doubtful; see the notes after them.", "values": {"filled_shells": {"Ba 5p": {"electrons_per_atom": 6.0, "centre_eV": -13.81, "lower_mark_eV": -14.0, "upper_mark_eV": -13.6}, "Ag 4d": {"electrons_per_atom": 9.9, "centre_eV": -4.74, "lower_mark_eV": -5.7, "upper_mark_eV": -3.4}, "Au 5d": {"electrons_per_atom": 9.8, "centre_eV": -4.35, "lower_mark_eV": -5.6, "upper_mark_eV": -3.2}, "In 5s": {"electrons_per_atom": 1.6, "centre_eV": -5.22, "lower_mark_eV": -7.5, "upper_mark_eV": -1.2}, "In 5p": {"electrons_per_atom": 2.4, "centre_eV": -2.6, "lower_mark_eV": -5.9, "upper_mark_eV": -0.2}}, "states_at_the_fermi_level_per_eV_per_atom": 0.37, "mean_states_per_eV_per_atom_in_ranges_from_the_fermi_level": {"−1.5 to 0 eV": 0.32, "−0.3 to 0 eV": 0.39, "0 to 0.3 eV": 0.36, "0 to 1.5 eV": 0.46}, "shares_at_the_fermi_level_percent": {"Ba 5d": 25, "In 5p": 20, "Ag 4d": 5, "Au 5d": 5, "In 5s": 2, "the rest": 42}, "states_at_the_fermi_level_per_eV_per_atom_of_its_element": {"Ba 5d": 0.47, "Ag 4d": 0.049, "Au 5d": 0.063, "In 5s": 0.082, "In 5p": 0.74}}, "structure": {"cell": {"a": 4.457, "c": 12.471}, "sites": [["Ba", "2g", 0, 0.5, 0.2403], ["Ag", "1a", 0, 0, 0], ["Ag", "1b", 0.5, 0.5, 0], ["Ag", "2g", 0, 0.5, 0.6405], ["Au", "1c", 0.5, 0.5, 0.5], ["Au", "2g", 0, 0.5, 0.8604], ["In", "1d", 0, 0, 0.5]], "relaxed_in": "r²SCAN", "starting_structure": "a calculated one from the Alexandria database"}, "ground_state": {"method": "r²SCAN", "program": "our DFT code", "energy_above_hull_meV_per_atom": 76, "magnetic_order": "none"}, "notes_on_the_results": {"notes": ["Within 1.5 eV of the Fermi level the density of states, per eV and atom and averaged over about 0.1 eV, is highest (0.58) at +1.05 eV. Within 1.5 eV of the Fermi level it is lowest (0.24) at −0.80 eV.", "The rest of the states lies in shells that aren't named, such as most elements' outer s, or in no orbital, as between the atoms. At the Fermi level it is so large that the named shells are a poor description. Most metals' empty p shells aren't projected on, so their neighbours' counts and shares take in part of that weight."]}, "run_times": {"this_property": ["Our DFT code, r²SCAN single point with density of states, 2 runs (10 atoms, 192 k-points, 1,350-point k-mesh for the density of states): 42 to 47 s each on 16 vCPUs (AMD EPYC).", "Of these, the runs added for the analysis of the shells (methods run: r²SCAN) used 13 vCPU-minutes.", "Of these, the runs added for the analysis of the Fermi level (methods run: r²SCAN) used 11 vCPU-minutes.", "A calculation may also rest on runs that weren't added for it."]}}